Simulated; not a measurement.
{"formula": "Pt9AgZn2", "space_group": "P4/mmm", "property": "electric field gradients and quadrupole couplings", "method": {"name": "r²SCAN", "program": "dft", "known_error": "These runs use's own PAW data, which differ from the ground state's."}, "notes": ["The gradients are for atoms at rest. Vzz is the tensor's principal value of largest size. A coupling is the size of eQVzz/h, for the isotope's tabulated quadrupole moment Q (Stone, IAEA, INDC(NDS)-0833, 2021). A site's number counts its element's sites in the structure's order.", "Spin–orbit coupling is left out, which can move the gradients at and beside Pt. In our tests it moved some heavy elements' by next to nothing, and Bi's in Bi₂Se₃ by over half."], "caution": "Some of these results are doubtful; see the notes after them.", "values": {"sites": {"Pt1": {"Vzz_1e21_V_per_m2": -1.81, "asymmetry": 0.0, "Vzz_axis": "along c"}, "Pt2": {"Vzz_1e21_V_per_m2": -9.46, "asymmetry": 0.19, "Vzz_axis": "at right angles to c"}, "Pt3": {"Vzz_1e21_V_per_m2": -8.4, "asymmetry": 0.0, "Vzz_axis": "along c"}, "Pt4": {"Vzz_1e21_V_per_m2": -7.35, "asymmetry": 0.17, "Vzz_axis": "at right angles to c"}, "Ag": {"Vzz_1e21_V_per_m2": null}, "Zn": {"Vzz_1e21_V_per_m2": -0.52, "asymmetry": 0.0, "isotope": "67Zn", "quadrupole_coupling_size_MHz": 1.52, "highest_NQR_line_MHz": 0.457}}}, "structure": {"cell": {"a": 3.93, "c": 11.705}, "sites": [["Pt", "1a", 0, 0, 0], ["Pt", "2e", 0, 0.5, 0.5], ["Pt", "2g", 0, 0, 0.3365], ["Pt", "4i", 0, 0.5, 0.1732], ["Ag", "1c", 0.5, 0.5, 0], ["Zn", "2h", 0.5, 0.5, 0.3355]], "relaxed_in": "r²SCAN", "starting_structure": "a calculated one from the Alexandria database"}, "ground_state": {"method": "r²SCAN", "program": "dft", "energy_above_hull_meV_per_atom": 23, "magnetic_order": "none"}, "notes_on_the_results": {"notes": ["In 10²¹ V/m², Vzz comes out as +0.1 (asymmetry 0.00) at Ag. That isn't given as a value, since it changes much with the k-points.", "At Pt1, a coarser mesh of k-points changes the gradient by 18%.", "By Löwdin's projections in the DFT code, Pt2's d orbitals hold 9.06 electrons, and dxy + dx²−y² − (dxz + dyz)/2 − dz² is +0.11, with z along the axis of Vzz; Pt3's d orbitals hold 9.04 electrons, and dxy + dx²−y² − (dxz + dyz)/2 − dz² is +0.11, with z along the axis of Vzz; Pt4's d orbitals hold 9.06 electrons, and dxy + dx²−y² − (dxz + dyz)/2 − dz² is +0.09, with z along the axis of Vzz. These counts move charge from anions to cations, so they compare only between sites with like neighbours, and to about 0.03 electron. A positive imbalance makes Vzz more positive, but uneven p orbitals, which aren't counted, often outweigh it.", "The gradient at Pt1, Pt2, Pt3 and Pt4 is what is left of large parts that cancel.", "At Zn, a coarser mesh of k-points may change the gradient by up to a quarter, or by 0.04 × 10²¹ V/m² where it is small.", "We haven't compared a gradient at Pt1, Pt2, Pt3 and Pt4 with measurement, so the known error doesn't cover it."]}, "run_times": {"this_property": ["r²SCAN single point with electric field gradients (12 atoms, 1,024 k-points): 61 s on 4 vCPUs (Intel Xeon).", "r²SCAN single point with electric field gradients on a coarser k-mesh as a check (12 atoms, 486 k-points): 47 s on 4 vCPUs (Intel Xeon).", "r²SCAN single point (12 atoms, 486 k-points): 60 s on 4 vCPUs (Intel Xeon).", "Together these used 11 vCPU-minutes."]}}